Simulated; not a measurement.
{"formula": "C7H5ClN2O3", "space_group": "P2_1/c", "property": "effective masses", "method": {"name": "r²SCAN+rVV10 without spin–orbit coupling or phonons, as the bare bands' conductivity masses, averaged over each edge's carriers at 300 K", "program": "The DFT code and BoltzTraP2 26.3.1"}, "notes": ["A carrier's mass is the harmonic mean over directions.", "The distance to the next band is the least at one k-point, among the states within 0.1 eV of the edge.", "A density-of-states mass gives the effective density of states at 300 K, and can lie under the conductivity mass where a band isn't parabolic.", "Values are capped at 50 mₑ. A heavier mass is only rough, and the interpolation's noise can make it far too light.", "Coordinates of k are in the reciprocal axes of the conventional cell.", "The remaining notes are on the crystal's structure and ground state.", "In a crystal of molecules, the gap in r²SCAN+rVV10 was typically 35 to 45% narrower than by G₀W₀ in our tests."], "values": {"electron_mass_mₑ": 22, "electron_masses_by_direction_mₑ": {"along b": 10, "at 13° from c": 38, "at 13° from the normal to the bc plane": "over 50"}, "electron_density_of_states_mass_mₑ": 17, "effective_density_of_conduction_states_at_300_K_per_cm3": 1.8e+21, "conduction_bottom_at": "zone-boundary point k = (0.5, 0.5, 0)", "distance_to_the_next_conduction_band_eV": 0.0, "hole_mass_mₑ": 11, "hole_masses_by_direction_mₑ": {"at 9° from a": 6.9, "along b": 11, "at 9° from the normal to the ab plane": 29}, "hole_density_of_states_mass_mₑ": 12, "effective_density_of_valence_states_at_300_K_per_cm3": 1.1e+21, "valence_top_at": "near k = (0.37, 0.32, −0.07)", "distance_to_the_next_valence_band_eV": 0.0}, "structure": {"cell": {"a": 8.879, "b": 7.16, "c": 13.571, "beta": 118.94}, "sites": [["C", "4e", 0.0229, 0.2142, 0.4801], ["C", "4e", 0.0582, 0.6303, 0.3939], ["C", "4e", 0.103, 0.7086, 0.4992], ["C", "4e", 0.1141, 0.1322, 0.189], ["C", "4e", 0.1944, 0.2155, 0.5623], ["C", "4e", 0.2389, 0.2076, 0.1676], ["C", "4e", 0.3216, 0.1269, 0.5344], ["H", "4e", 0.014, 0.6533, 0.1014], ["H", "4e", 0.1486, 0.0773, 0.2717], ["H", "4e", 0.3709, 0.2085, 0.2353], ["H", "4e", 0.4242, 0.5974, 0.9154], ["H", "4e", 0.4693, 0.7422, 0.8291], ["O", "4e", 0.2697, 0.0259, 0.4495], ["O", "4e", 0.3068, 0.6761, 0.1699], ["O", "4e", 0.3903, 0.6197, 0.5893], ["N", "4e", 0.2791, 0.717, 0.5915], ["N", "4e", 0.488, 0.1563, 0.6037], ["Cl", "4e", 0.2015, 0.537, 0.3567]], "relaxed_in": "r²SCAN+rVV10", "starting_structure": "a measured one from the Crystallography Open Database"}, "ground_state": {"method": "r²SCAN+rVV10", "program": "dft", "energy_above_hull_meV_per_atom": 408, "magnetic_order": "none"}, "notes_on_the_results": {"notes": ["Electrons, whose edge lies at the zone-boundary point k = (0.5, 0.5, 0): 10.1 mₑ along b, 38.1 at 13° from c and 93 at 13° from the normal to the bc plane, with a harmonic mean of 22.1. Their density-of-states mass, with all bands and valleys, is 17.2 mₑ. Two bands meet at the edge, to within 5 meV.", "The remaining notes are on the crystal's structure and ground state.", "Its volume ends 7% smaller than in the measured structure from which it began. The calculation leaves out thermal and zero-point expansion."], "on_the_method": {"known_error": "We have no test on crystals of molecules or on bands as narrow as its electrons' and holes', whose masses depend strongly on the functional, and whose real carriers often hop as small polarons."}}, "run_times": {"this_property": ["r²SCAN+rVV10 single point with band energies, 7 runs (72 atoms, 18 k-points): from 14 s (bands at 1 k-point) to 2.9 min (bands at 263 k-points) on 16 vCPUs (Intel Xeon), summing to 10 min.", "BoltzTraP2, band interpolation and Boltzmann transport (72 atoms, 16 bands, 460 irreducible k-points): 12 s on 4 vCPUs (AMD EPYC).", "Together these used 2.7 vCPU-hours."]}}